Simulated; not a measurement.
{"material": "Si₀.₉₀₆₂₅Sn₀.₀₉₃₇₅/Si₀.₅Ge₀.₅ on Si₀.₂₅Ge₀.₇₅(001)", "family": "junctions of silicon, germanium and tin", "design": {"substrate": "Si0.25Ge0.75", "face": "001", "first": "Si0.90625Sn0.09375", "second": "Si0.5Ge0.5"}, "junction": "Si₀.₉₀₆₂₅Sn₀.₀₉₃₇₅/Si₀.₅Ge₀.₅ on Si₀.₂₅Ge₀.₇₅(001)", "substrate": "Si0.25Ge0.75", "face": "001", "method": "VASP 6.6.1, with our DFT code for larger cells. Each layer is strained to the substrate's lattice and relaxed in r²SCAN+rVV10. Its band edges are HSE06's, plus the shift that spin–orbit coupling gives the valence edge in r²SCAN. A superlattice of the two, relaxed in r²SCAN, lines them up. An alloy's conduction edge is the centre of its lowest unfolded valley. An alloy's valence edge comes from the centre of its cell's three top levels, split again by the standard three-band formula, with its parents' calculated splitting under this strain and the cell's own strength of spin–orbit coupling. For both layers, our DFT code then relaxed the small cell and several random ones of 256 atoms in r²SCAN+rVV10, under the same strain, and calculated their levels in HSE06. The random cells' mean edges take the place of the small cell's. They are lined up with that cell by the mean potential at their atoms. The two programs' energies are matched at the small cell's highest filled and lowest empty levels, and our DFT code's unfolded weights are scaled to match VASP's in the small cell. The superlattice, the spin–orbit shift and the structures that are shown are the small cell's. In each random cell, the top levels that the strain leaves within 0.1 eV of the highest are averaged and split again, and a valley's centre leaves out levels over 1 eV above its median.", "check_against_measurements": {"summary": "Against 19 measured junctions on (001), the barrier for holes missed by 0.10 eV on average, which passed narrowly. Most were measured by only one laboratory each, 17 have pure silicon as one side, and only three differ in tin, by up to 10%. The four barriers for electrons all join silicon to alloys with at most 35% germanium, so those in germanium-rich or tin alloys are unchecked, as are junctions of germanium with its tin alloys, the (110) face and the gaps.", "properties": {"barrier for holes": {"bar": "met", "least_change_taken_as_resolved": "0.2 eV"}, "barrier for electrons": {"bar": "missed, with only four measured junctions against the six needed, though those were 0.05 eV off on average", "least_change_taken_as_resolved": "0.2 eV"}}}, "limits": "The atoms are at rest and the interfaces abrupt. Each layer is taken as coherent and uniform, whether or not it could be grown so. This method's gaps are mostly too small, by up to about 0.3 eV in cubic III–V compounds, 0.5 in cubic II–VI ones and 0.9 in ZnO, so it can close a narrow gap that is really open. The random cells' standard errors are only from the scatter between them, and their edges aren't known to have converged with their size. A widely spread valley's centre is only a rough stand-in for a band edge, since real states lie below it. It depends a little on how the two programs' energies are matched, and on how far up its levels are counted. Alloys of very unlike anions can have partly localised states above their valence edge. The check against measurements was made without the larger cells, so it doesn't test that step.", "definition": "A barrier is the step in energy that a carrier meets in passing from the first layer into the second, as the mean of the superlattice's two interfaces. For electrons it is the second layer's conduction edge less the first's, and for holes the first layer's valence edge less the second's.", "barriers_eV": {"HSE06": {"electrons": 0.216, "holes": -0.191}, "HSE06 with spin–orbit coupling": {"electrons": 0.216, "holes": -0.193}}, "alignment_as_calculated": "of type II, with electrons in the first layer and holes in the second, whose edges lie 0.61 eV apart, though its smaller barrier is near enough to zero for the method's error to change the type", "first_layer": {"material": "Si0.90625Sn0.09375", "cell": "one special quasirandom structure of 32 atoms, and 4 random cells of 256 for its edges", "unstrained_a_by_Vegards_law_A": 5.535, "mean_strain_in_plane_percent": 1.1, "strain_along_growth_axis_percent": -0.95, "mean_tensile_stress_in_plane_GPa": 1.9, "mean_bond_lengths_A": {"Si–Si": 2.38, "Si–Sn": 2.536, "Sn–Sn": 2.699}, "band_gap_eV": {"HSE06": 0.832, "HSE06 with spin–orbit coupling": 0.804}, "standard_errors_of_the_random_cells_mean_eV": {"valence_edge": 0.008, "conduction_edge": 0.002, "gap": 0.008}, "HSE06_valleys_above_conduction_edge_eV": {"Δ": [0.18, 0.18, 0.0], "X": [0.3, 0.3, 0.15], "L": [0.88, 0.88, 0.88, 0.88], "Γ": [1.95]}, "splitting_of_top_two_valence_bands_from_its_parents_under_this_strain_eV": 0.111, "small_cells_own_highest_level_above_the_valence_edge_eV": 0.03, "structure_before_relaxing": {"cell_A": [[7.914, 0.0, 0.0], [0.0, 7.914, 0.0], [0.0, 0.0, 10.957]], "symbols": ["Si", "Si", "Si", "Si", "Si", "Si", "Si", "Si", "Si", "Si", "Si", "Si", "Si", "Si", "Si", "Si", "Si", "Si", "Si", "Si", "Si", "Si", "Sn", "Si", "Si", "Si", "Si", "Si", "Si", "Sn", "Si", "Sn"], "positions_A": [[0.0, 0.0, 0.685], [1.978, 0.0, 2.054], [1.978, 1.978, 3.424], [0.0, 1.978, 4.793], [0.0, 0.0, 6.163], [1.978, 0.0, 7.533], [1.978, 1.978, 8.902], [0.0, 1.978, 10.272], [0.0, 3.957, 0.685], [1.978, 3.957, 2.054], [1.978, 5.935, 3.424], [0.0, 5.935, 4.793], [0.0, 3.957, 6.163], [1.978, 3.957, 7.533], [1.978, 5.935, 8.902], [0.0, 5.935, 10.272], [3.957, 0.0, 0.685], [5.935, 0.0, 2.054], [5.935, 1.978, 3.424], [3.957, 1.978, 4.793], [3.957, 0.0, 6.163], [5.935, 0.0, 7.533], [5.935, 1.978, 8.902], [3.957, 1.978, 10.272], [3.957, 3.957, 0.685], [5.935, 3.957, 2.054], [5.935, 5.935, 3.424], [3.957, 5.935, 4.793], [3.957, 3.957, 6.163], [5.935, 3.957, 7.533], [5.935, 5.935, 8.902], [3.957, 5.935, 10.272]]}, "structure_after_relaxing": {"cell_A": [[7.914, 0.0, 0.0], [0.0, 7.914, 0.0], [0.0, 0.0, 10.965]], "symbols": ["Si", "Si", "Si", "Si", "Si", "Si", "Si", "Si", "Si", "Si", "Si", "Si", "Si", "Si", "Si", "Si", "Si", "Si", "Si", "Si", "Si", "Si", "Sn", "Si", "Si", "Si", "Si", "Si", "Si", "Sn", "Si", "Sn"], "positions_A": [[0.043, -0.007, 0.738], [1.962, -0.002, 2.112], [1.96, 1.958, 3.426], [0.02, 1.958, 4.764], [0.023, -0.0, 6.11], [1.959, 0.012, 7.512], [1.97, 1.974, 8.917], [0.132, 1.97, 10.403], [0.022, 3.976, 0.714], [1.962, 3.959, 2.111], [1.978, 5.953, 3.404], [0.037, 5.947, 4.743], [0.132, 3.947, 6.017], [1.953, 3.939, 7.505], [1.867, 5.934, 8.805], [0.033, 5.962, 10.299], [3.921, 0.094, 0.837], [5.954, 0.02, 2.088], [5.954, 1.979, 3.453], [3.935, 1.958, 4.77], [3.937, -0.024, 6.14], [5.959, -0.081, 7.411], [5.927, 1.871, 9.02], [3.813, 1.966, 10.413], [3.936, 3.868, 0.811], [5.952, 3.936, 2.084], [5.934, 5.933, 3.425], [3.917, 5.946, 4.746], [3.819, 3.966, 6.048], [5.95, 4.042, 7.416], [6.065, 6.06, 8.902], [3.943, 5.955, 10.296]]}}, "second_layer": {"material": "Si0.5Ge0.5", "cell": "one special quasirandom structure of 32 atoms, and 4 random cells of 256 for its edges", "unstrained_a_by_Vegards_law_A": 5.541, "mean_strain_in_plane_percent": 0.99, "strain_along_growth_axis_percent": -0.98, "mean_tensile_stress_in_plane_GPa": 1.8, "mean_bond_lengths_A": {"Ge–Ge": 2.449, "Si–Ge": 2.407, "Si–Si": 2.369}, "band_gap_eV": {"HSE06": 0.856, "HSE06 with spin–orbit coupling": 0.826}, "standard_errors_of_the_random_cells_mean_eV": {"valence_edge": 0.002, "conduction_edge": 0.001, "gap": 0.001}, "HSE06_valleys_above_conduction_edge_eV": {"Δ": [0.17, 0.17, 0.0], "X": [0.3, 0.3, 0.17], "L": [0.45, 0.45, 0.45, 0.45], "Γ": [1.4]}, "splitting_of_top_two_valence_bands_from_its_parents_under_this_strain_eV": 0.101, "small_cells_own_highest_level_above_the_valence_edge_eV": -0.018, "structure_before_relaxing": {"cell_A": [[7.914, 0.0, 0.0], [0.0, 7.914, 0.0], [0.0, 0.0, 10.98]], "symbols": ["Ge", "Si", "Ge", "Ge", "Ge", "Ge", "Si", "Ge", "Si", "Si", "Si", "Ge", "Si", "Ge", "Ge", "Ge", "Ge", "Si", "Si", "Si", "Ge", "Ge", "Ge", "Si", "Si", "Si", "Ge", "Si", "Si", "Ge", "Si", "Si"], "positions_A": [[0.0, 0.0, 0.686], [1.978, 0.0, 2.059], [1.978, 1.978, 3.431], [0.0, 1.978, 4.804], [0.0, 0.0, 6.176], [1.978, 0.0, 7.548], [1.978, 1.978, 8.921], [0.0, 1.978, 10.293], [0.0, 3.957, 0.686], [1.978, 3.957, 2.059], [1.978, 5.935, 3.431], [0.0, 5.935, 4.804], [0.0, 3.957, 6.176], [1.978, 3.957, 7.548], [1.978, 5.935, 8.921], [0.0, 5.935, 10.293], [3.957, 0.0, 0.686], [5.935, 0.0, 2.059], [5.935, 1.978, 3.431], [3.957, 1.978, 4.804], [3.957, 0.0, 6.176], [5.935, 0.0, 7.548], [5.935, 1.978, 8.921], [3.957, 1.978, 10.293], [3.957, 3.957, 0.686], [5.935, 3.957, 2.059], [5.935, 5.935, 3.431], [3.957, 5.935, 4.804], [3.957, 3.957, 6.176], [5.935, 3.957, 7.548], [5.935, 5.935, 8.921], [3.957, 5.935, 10.293]]}, "structure_after_relaxing": {"cell_A": [[7.914, 0.0, 0.0], [0.0, 7.914, 0.0], [0.0, 0.0, 10.974]], "symbols": ["Ge", "Si", "Ge", "Ge", "Ge", "Ge", "Si", "Ge", "Si", "Si", "Si", "Ge", "Si", "Ge", "Ge", "Ge", "Ge", "Si", "Si", "Si", "Ge", "Ge", "Ge", "Si", "Si", "Si", "Ge", "Si", "Si", "Ge", "Si", "Si"], "positions_A": [[0.0, 0.0, 0.743], [1.995, -0.028, 2.084], [2.008, 1.993, 3.402], [-0.031, 2.008, 4.78], [0.0, -0.0, 6.177], [1.996, 0.03, 7.574], [2.009, 1.996, 8.943], [0.031, 2.009, 10.312], [0.0, 3.957, 0.738], [1.992, 3.985, 2.031], [2.009, 5.921, 3.402], [0.031, 5.905, 4.78], [0.0, 3.957, 6.172], [1.993, 3.926, 7.515], [2.008, 5.919, 8.943], [-0.031, 5.905, 10.312], [3.957, 0.0, 0.685], [5.919, 0.028, 2.084], [5.905, 1.993, 3.402], [3.985, 2.008, 4.777], [3.957, 0.0, 6.118], [5.918, -0.03, 7.574], [5.906, 1.995, 8.943], [3.929, 2.009, 10.31], [3.957, 3.957, 0.685], [5.922, 3.929, 2.031], [5.906, 5.921, 3.402], [3.929, 5.906, 4.777], [3.957, 3.957, 6.118], [5.921, 3.988, 7.515], [5.905, 5.918, 8.943], [3.985, 5.905, 10.31]]}}, "superlattice_before_relaxing": {"cell_A": [[7.914, 0.0, 0.0], [0.0, 7.914, 0.0], [0.0, 0.0, 32.908]], "symbols": ["Si", "Si", "Si", "Si", "Si", "Si", "Si", "Si", "Si", "Si", "Si", "Si", "Si", "Si", "Si", "Si", "Si", "Si", "Si", "Si", "Si", "Si", "Sn", "Si", "Si", "Si", "Si", "Si", "Si", "Sn", "Si", "Sn", "Si", "Si", "Si", "Si", "Si", "Si", "Si", "Si", "Si", "Si", "Si", "Si", "Si", "Si", "Si", "Si", "Ge", "Si", "Ge", "Ge", "Ge", "Ge", "Si", "Ge", "Si", "Si", "Si", "Ge", "Si", "Ge", "Ge", "Ge", "Ge", "Si", "Si", "Si", "Ge", "Ge", "Ge", "Si", "Si", "Si", "Ge", "Si", "Si", "Ge", "Si", "Si", "Ge", "Si", "Ge", "Ge", "Si", "Si", "Si", "Ge", "Ge", "Si", "Si", "Si", "Si", "Si", "Ge", "Si"], "positions_A": [[0.043, 7.907, 0.738], [1.962, 7.912, 2.112], [1.96, 1.958, 3.426], [0.02, 1.958, 4.764], [0.023, 7.914, 6.11], [1.959, 0.012, 7.512], [1.97, 1.974, 8.917], [0.132, 1.97, 10.403], [0.022, 3.976, 0.714], [1.962, 3.959, 2.111], [1.978, 5.953, 3.404], [0.037, 5.947, 4.743], [0.132, 3.947, 6.017], [1.953, 3.939, 7.505], [1.867, 5.934, 8.805], [0.033, 5.962, 10.299], [3.921, 0.094, 0.837], [5.954, 0.02, 2.088], [5.954, 1.979, 3.453], [3.935, 1.958, 4.77], [3.937, 7.89, 6.14], [5.959, 7.833, 7.411], [5.927, 1.871, 9.02], [3.813, 1.966, 10.413], [3.936, 3.868, 0.811], [5.952, 3.936, 2.084], [5.934, 5.933, 3.425], [3.917, 5.946, 4.746], [3.819, 3.966, 6.048], [5.95, 4.042, 7.416], [6.065, 6.06, 8.902], [3.943, 5.955, 10.296], [0.043, 7.907, 11.703], [1.962, 7.912, 13.077], [1.96, 1.958, 14.391], [0.02, 1.958, 15.729], [0.022, 3.976, 11.679], [1.962, 3.959, 13.076], [1.978, 5.953, 14.369], [0.037, 5.947, 15.708], [3.921, 0.094, 11.802], [5.954, 0.02, 13.053], [5.954, 1.979, 14.418], [3.935, 1.958, 15.735], [3.936, 3.868, 11.776], [5.952, 3.936, 13.049], [5.934, 5.933, 14.39], [3.917, 5.946, 15.711], [0.0, 0.0, 17.191], [1.995, 7.886, 18.531], [2.008, 1.993, 19.85], [7.883, 2.008, 21.227], [0.0, 0.0, 22.624], [1.996, 0.03, 24.021], [2.009, 1.996, 25.39], [0.031, 2.009, 26.759], [0.0, 3.957, 17.185], [1.992, 3.985, 18.479], [2.009, 5.921, 19.85], [0.031, 5.905, 21.227], [0.0, 3.957, 22.619], [1.993, 3.926, 23.962], [2.008, 5.919, 25.39], [7.883, 5.905, 26.759], [3.957, 0.0, 17.133], [5.919, 0.028, 18.531], [5.905, 1.993, 19.85], [3.985, 2.008, 21.224], [3.957, 0.0, 22.565], [5.918, 7.884, 24.021], [5.906, 1.995, 25.39], [3.929, 2.009, 26.757], [3.957, 3.957, 17.133], [5.922, 3.929, 18.479], [5.906, 5.921, 19.85], [3.929, 5.906, 21.224], [3.957, 3.957, 22.566], [5.921, 3.988, 23.962], [5.905, 5.918, 25.39], [3.985, 5.905, 26.757], [0.0, 0.0, 28.164], [1.995, 7.886, 29.505], [2.008, 1.993, 30.824], [7.883, 2.008, 32.201], [0.0, 3.957, 28.159], [1.992, 3.985, 29.453], [2.009, 5.921, 30.823], [0.031, 5.905, 32.201], [3.957, 0.0, 28.106], [5.919, 0.028, 29.505], [5.905, 1.993, 30.823], [3.985, 2.008, 32.198], [3.957, 3.957, 28.107], [5.922, 3.929, 29.453], [5.906, 5.921, 30.824], [3.929, 5.906, 32.198]]}, "superlattice_after_relaxing": {"cell_A": [[7.914, 0.0, 0.0], [0.0, 7.914, 0.0], [0.0, 0.0, 32.908]], "symbols": ["Si", "Si", "Si", "Si", "Si", "Si", "Si", "Si", "Si", "Si", "Si", "Si", "Si", "Si", "Si", "Si", "Si", "Si", "Si", "Si", "Si", "Si", "Sn", "Si", "Si", "Si", "Si", "Si", "Si", "Sn", "Si", "Sn", "Si", "Si", "Si", "Si", "Si", "Si", "Si", "Si", "Si", "Si", "Si", "Si", "Si", "Si", "Si", "Si", "Ge", "Si", "Ge", "Ge", "Ge", "Ge", "Si", "Ge", "Si", "Si", "Si", "Ge", "Si", "Ge", "Ge", "Ge", "Ge", "Si", "Si", "Si", "Ge", "Ge", "Ge", "Si", "Si", "Si", "Ge", "Si", "Si", "Ge", "Si", "Si", "Ge", "Si", "Ge", "Ge", "Si", "Si", "Si", "Ge", "Ge", "Si", "Si", "Si", "Si", "Si", "Ge", "Si"], "positions_A": [[-0.015, 7.913, 0.73], [1.992, 7.921, 1.997], [1.997, 1.942, 3.368], [0.027, 1.95, 4.696], [0.03, 7.919, 6.078], [1.955, 0.016, 7.499], [1.969, 1.972, 8.912], [0.14, 1.966, 10.408], [-0.005, 3.949, 0.758], [1.992, 3.942, 2.056], [1.986, 5.962, 3.332], [0.054, 5.95, 4.71], [0.141, 3.938, 5.977], [1.949, 3.934, 7.491], [1.864, 5.936, 8.792], [0.038, 5.969, 10.295], [3.975, -0.004, 0.683], [5.924, -0.012, 2.075], [5.92, 1.972, 3.416], [3.933, 1.951, 4.763], [3.933, 7.887, 6.131], [5.964, 7.836, 7.394], [5.927, 1.868, 9.021], [3.804, 1.96, 10.422], [3.965, 3.953, 0.712], [5.924, 3.96, 2.084], [5.928, 5.932, 3.438], [3.902, 5.949, 4.728], [3.812, 3.967, 6.034], [5.957, 4.039, 7.398], [6.068, 6.064, 8.893], [3.938, 5.963, 10.295], [0.057, 7.905, 11.723], [1.954, 7.909, 13.155], [1.946, 2.001, 14.436], [-0.002, 2.011, 15.786], [0.027, 3.982, 11.67], [1.954, 3.972, 13.086], [1.973, 5.921, 14.453], [-0.023, 5.909, 15.752], [3.903, 0.094, 11.833], [5.959, 0.027, 13.054], [5.968, 1.992, 14.414], [3.959, 2.012, 15.722], [3.93, 3.871, 11.776], [5.958, 3.937, 13.031], [5.938, 5.93, 14.366], [3.977, 5.911, 15.734], [-0.009, -0.005, 17.131], [1.99, 7.89, 18.487], [2.004, 1.996, 19.817], [7.883, 2.011, 21.212], [0.001, 0.001, 22.62], [1.996, 0.032, 24.029], [2.01, 1.997, 25.408], [0.033, 2.01, 26.789], [-0.012, 3.967, 17.126], [1.99, 3.987, 18.431], [2.009, 5.922, 19.814], [0.035, 5.905, 21.212], [0.001, 3.958, 22.615], [1.994, 3.924, 23.967], [2.009, 5.917, 25.406], [7.883, 5.901, 26.788], [3.964, 0.006, 17.094], [5.923, 0.024, 18.502], [5.908, 1.995, 19.822], [3.984, 2.01, 21.201], [3.955, 0.002, 22.557], [5.916, 7.883, 24.028], [5.905, 1.997, 25.408], [3.927, 2.01, 26.787], [3.967, 3.958, 17.089], [5.923, 3.936, 18.45], [5.904, 5.922, 19.833], [3.924, 5.906, 21.207], [3.955, 3.957, 22.556], [5.919, 3.988, 23.966], [5.903, 5.916, 25.408], [3.984, 5.901, 26.785], [0.002, -0.002, 28.201], [1.996, 7.881, 29.553], [2.011, 1.984, 30.886], [7.878, 1.984, 32.268], [0.003, 3.956, 28.203], [1.994, 3.985, 29.514], [2.01, 5.924, 30.896], [0.019, 5.923, 32.274], [3.955, -0.002, 28.141], [5.919, 0.027, 29.546], [5.904, 1.988, 30.877], [3.991, 1.984, 32.272], [3.954, 3.956, 28.149], [5.921, 3.925, 29.5], [5.906, 5.92, 30.872], [3.943, 5.923, 32.272]]}, "run_times": ["r²SCAN+rVV10 relaxation of the 32-atom cell in our DFT code, 2 runs (32 atoms): 10 to 15 s each on 16 vCPUs (AMD EPYC).", "HSE06 levels of the 32-atom cell in our DFT code, 2 runs (32 atoms): 19 to 25 s each on 16 vCPUs (AMD EPYC, Intel Xeon).", "r²SCAN+rVV10 relaxation of a random cell of 256 atoms in our DFT code, 8 runs (256 atoms): 97 to 175 s each on 32 vCPUs (AMD EPYC, Intel Xeon).", "HSE06 levels of a random cell of 256 atoms in our DFT code, 8 runs (256 atoms): 14 to 26 s each on one H200."]}